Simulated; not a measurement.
{"formula": "CuCoGeS4", "space_group": "Imma", "property": "lattice thermal conductivity", "of": {"temperature_K": 300}, "method": {"name": "the phonons' Boltzmann equation with three-phonon, four-phonon and isotope scattering, and wave-like tunnelling between branches, on forces from r²SCAN", "program": "The DFT code, phono3py 4.13 and FourPhonon 1.3, with our own scripts for the force constants", "known_error": "In our test of r²SCAN near 300 K on 44 crystals that are bonded in three dimensions, it lay typically 13% above single crystals' measured values and 50% above polycrystals', and one in ten was off by a factor of 2."}, "notes": ["The conductivity is a mean over directions, for the perfect lattice as it is at 0 K, whether or not that survives to this temperature.", "The force constants were fitted to the forces in 100 randomly displaced supercells, with Born charges found by perturbation theory with r²SCAN.", "The strongest bonds set the cubic forces' share, which says little of a loosely held atom.", "The carriers' medians are weighted by the heat that each mode carries, and that of the free path needn't be the product of the other two. These medians follow whichever modes still carry the heat, so more scattering can raise them.", "Branches are counted from the lowest at each wavevector.", "The phonons' mesh has 630 wavevectors, and a listed mode's share of the heat is that of all its equivalent wavevectors together. The modes nearest Γ also stand for the longer waves that the mesh misses, so their shares, and those of the lowest frequencies, depend on the mesh.", "Tunnelling between branches is in the conductivity, and is left out of the shares of the heat and of the medians.", "The crystal is taken as perfectly ordered, and any mixing of its elements on one kind of site, as in a solid solution, would usually lower the conductivity, and greatly if their masses differ widely.", "An element's sites are numbered in the order in which the structure lists them.", "Wavevectors q are in the reciprocal axes of the conventional cell.", "The remaining notes are on the crystal's structure and ground state.", "r²SCAN puts Cu's and Ag's filled d levels too high, so such a compound's gap is typically 0.6 to 1.1 eV too narrow, and can close."], "values": {"conductivity_W_per_m_K": 12, "conductivity_by_axis_W_per_m_K": {"a": 12, "b": 11, "c": 13}, "isotopically_pure_conductivity_W_per_m_K": 12, "conductivity_in_100_nm_grains_W_per_m_K": 5.4, "conductivity_by_axis_within_one_100_nm_grain_W_per_m_K": {"a": 5.7, "b": 5.3, "c": 5.2}, "frequency_below_which_heat_is_carried_in_100_nm_grains_cm-1": {"50%": 78, "90%": 194}, "percent_of_heat_by_the_lowest_three_branches_in_100_nm_grains": 71, "lattice_thermal_diffusivity_mm2_per_s": 5.5, "isochoric_heat_capacity_MJ_per_m3_K": 2.22, "heat_carriers": {"median_free_path_nm": 150, "median_speed_km_per_s": 3.4, "median_lifetime_ps": 35, "percent_of_heat_capacity_that_carries_half_the_heat": 0.46}, "frequency_below_which_heat_is_carried_cm-1": {"50%": 56, "90%": 142}, "percent_of_heat_by_frequency_cm-1": {"0 to 40": 28, "40 to 60": 26, "60 to 80": 20, "80 to 100": 11, "100 to 120": 2, "120 to 140": 1, "140 to 160": 3, "160 to 180": 2, "180 to 200": 1, "over 200": 4}, "percent_of_heat_by_branch": {"1": 27, "2": 37, "3": 22, "4": 1, "5": 1, "6": 0, "7 to 42": 12}, "modes_that_carry_the_most_heat": [{"branch": 2, "at": "q = (1/9, 1/7, 1/5)", "equivalent_wavevectors": 8, "frequency_cm-1": 43, "speed_km_per_s": 3.8, "lifetime_ps": 75, "percent_of_heat": 2.9}, {"branch": 2, "at": "q = (1/9, 0, 0)", "equivalent_wavevectors": 2, "frequency_cm-1": 22, "speed_km_per_s": 4.0, "lifetime_ps": 250, "percent_of_heat": 2.8}, {"branch": 3, "at": "q = (1/9, 0, 0)", "equivalent_wavevectors": 2, "frequency_cm-1": 34, "speed_km_per_s": 6.2, "lifetime_ps": 100, "percent_of_heat": 2.7}, {"branch": 3, "at": "q = (0, 0, 1/5)", "equivalent_wavevectors": 2, "frequency_cm-1": 42, "speed_km_per_s": 5.9, "lifetime_ps": 75, "percent_of_heat": 2.6}, {"branch": 1, "at": "q = (0, 0, 1/5)", "equivalent_wavevectors": 2, "frequency_cm-1": 27, "speed_km_per_s": 3.8, "lifetime_ps": 180, "percent_of_heat": 2.6}, {"branch": 3, "at": "q = (1/9, 0, 1/5)", "equivalent_wavevectors": 4, "frequency_cm-1": 57, "speed_km_per_s": 6.2, "lifetime_ps": 43, "percent_of_heat": 2.5}, {"branch": 2, "at": "q = (0, 0, 1/5)", "equivalent_wavevectors": 2, "frequency_cm-1": 28, "speed_km_per_s": 4.0, "lifetime_ps": 160, "percent_of_heat": 2.4}, {"branch": 2, "at": "q = (1/9, 1/7, 0)", "equivalent_wavevectors": 4, "frequency_cm-1": 35, "speed_km_per_s": 3.8, "lifetime_ps": 110, "percent_of_heat": 2.4}], "heat_capacity_weighted_anharmonic_linewidth_percent_of_frequency": 1.0, "cubic_forces_at_classical_thermal_displacements_percent_of_harmonic": 15, "four_phonon_percent_of_heat_carrying_phonons_scattering": 6, "tunnelling_percent_of_conductivity": 2}, "structure": {"cell": {"a": 6.868, "b": 6.904, "c": 9.647}, "sites": [["Cu", "4e", 0, 0.25, 0.6311], ["Co", "4c", 0.25, 0.25, 0.25], ["Ge", "4a", 0, 0, 0], ["S", "8h", 0, 0.0291, 0.2451], ["S", "8i", 0.2424, 0.25, 0.0147]], "relaxed_in": "r²SCAN", "starting_structure": "a calculated one from the Alexandria database"}, "ground_state": {"method": "r²SCAN", "program": "dft", "energy_above_hull_meV_per_atom": 0, "magnetic_order": "none"}, "notes_on_the_results": {"notes": ["The conductivity would be 6% higher without four-phonon scattering, and unchanged in the relaxation-time approximation.", "Our own correction for the longest sound waves, which phono3py's mesh samples poorly, gives 16% of the conductivity.", "The grains' walls are taken to scatter every phonon. The conductivity in grains includes 0.19 W/(m K) of tunnelling, which was calculated again with the walls' scattering added to the modes' widths. The values by axis within one grain include tunnelling.", "By the fitted force constants, the lowest optical mode at Γ is 106 cm⁻¹, moving the atoms mostly along a, with 81% of its kinetic energy on Ge and 15% on S (12% on S2); and the lowest mode of the waves that double the cell, at q = (1/2, 0, 1/2), is 72 cm⁻¹, moving the atoms mostly along b, with 45% of its kinetic energy on Ge, 30% on S (20% on S2) and 18% on Cu. A mode can be low because its atoms are heavy, so these shares needn't show which atom is held most loosely.", "A separate calculation of its harmonic spectrum, by frozen waves, found no imaginary mode at its own wavevectors."]}, "run_times": {"this_property": ["Drawing of randomly displaced supercells: 2 s on 4 vCPUs (Intel Xeon).", "r²SCAN single point, 98 runs: from 8 s (42 atoms, 12 k-points) to 62 s (70 atoms, 12 k-points) on 16 vCPUs (Intel Xeon), summing to 41 min.", "r²SCAN single point, 6 runs (42 atoms, 9 k-points): 26 to 60 s each on 4 vCPUs (Intel Xeon), summing to 5.3 min.", "r²SCAN DFPT permittivity and Born charges with their ground state (14 atoms, 192 k-points, further k-points of its own for the field's response): 2.8 min on 16 vCPUs (Intel Xeon).", "phono3py and FourPhonon, phonon Boltzmann transport with three-phonon scattering and randomly sampled four-phonon processes, after a fit of force constants to given forces (14 atoms, 630 three-phonon q-points): 4.2 min on 16 vCPUs (AMD EPYC).", "Together these used 13 vCPU-hours."]}}